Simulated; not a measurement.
{"formula": "PdCuAu6", "space_group": "P4/mmm", "property": "orbital make-up of the electronic states", "method": {"name": "r²SCAN, with Löwdin's projections of the states", "program": "our DFT code", "known_error": "In our tests on 61 crystals, our DFT code and VASP agreed within 0.05 eV on a centre and 1 point on a share nine times in ten, but another choice of orbitals often changes a share by 10 to 60% of itself, and typically moves a centre by 0.1 eV, or by 0.3 for an early metal's d and 0.7 for a metal's p."}, "notes": ["Our DFT code projects the states on free atoms' orbitals, made orthogonal by Löwdin's method, and our own script averages over energy, so counts and shares are approximate.", "A shell's centre is the mean energy of the middle 80% of its filled states, over all its element's atoms, and its marks are the means around their 10% and 90% points. Its count includes its share of the bonds, so a formally empty shell has one too.", "Energies are from the Fermi level, and states are counted down to −12 eV. A shell may have gaps between its marks, so its centre is a mean and needn't be a level. Weight in a distant band can pull a mark far out, and the centre too.", "Densities of states are of both spins, and are converged to about 5%, except beside narrow peaks and in dips. Those at the Fermi level are averaged over about 0.1 eV, so beside a steep edge they take in its tail.", "These states are calculated without spin–orbit coupling, which would split Au 5d."], "caution": "Some of these results are doubtful; see the notes after them.", "values": {"filled_shells": {"Pd 4d": {"electrons_per_atom": 9.5, "centre_eV": -2.1, "lower_mark_eV": -4.9, "upper_mark_eV": -1.0}, "Cu 3d": {"electrons_per_atom": 9.8, "centre_eV": -2.24, "lower_mark_eV": -4.0, "upper_mark_eV": -1.6}, "Au 5d": {"electrons_per_atom": 9.8, "centre_eV": -4.33, "lower_mark_eV": -6.3, "upper_mark_eV": -2.0}}, "states_at_the_fermi_level_per_eV_per_atom": 0.28, "mean_states_per_eV_per_atom_in_ranges_from_the_fermi_level": {"−1.5 to 0 eV": 0.7, "−0.3 to 0 eV": 0.34, "0 to 0.3 eV": 0.25, "0 to 1.5 eV": 0.26}, "shares_at_the_fermi_level_percent": {"Au 5d": 28, "Pd 4d": 11, "Cu 3d": 3, "the rest": 59}, "states_at_the_fermi_level_per_eV_per_atom_of_its_element": {"Pd 4d": 0.24, "Cu 3d": 0.067, "Au 5d": 0.11}}, "structure": {"cell": {"a": 4.037, "c": 8.089}, "sites": [["Pd", "1a", 0, 0, 0], ["Cu", "1b", 0, 0, 0.5], ["Au", "1c", 0.5, 0.5, 0], ["Au", "1d", 0.5, 0.5, 0.5], ["Au", "4i", 0, 0.5, 0.2552]], "relaxed_in": "r²SCAN", "starting_structure": "a calculated one from the Alexandria database"}, "ground_state": {"method": "r²SCAN", "program": "our DFT code", "energy_above_hull_meV_per_atom": 9, "magnetic_order": "none"}, "notes_on_the_results": {"notes": ["Within 1.5 eV of the Fermi level the density of states, per eV and atom and averaged over about 0.1 eV, is highest (1.64) at −1.25 eV. Within 1.5 eV of the Fermi level it is lowest (0.24) at +0.25 eV.", "The rest of the states lies in shells that aren't named, such as most elements' outer s, or in no orbital, as between the atoms. At the Fermi level it is so large that the named shells are a poor description. Most metals' empty p shells aren't projected on, so their neighbours' counts and shares take in part of that weight."]}, "run_times": {"this_property": ["Our DFT code, r²SCAN single point with density of states (8 atoms, 405 k-points, 2,048-point k-mesh for the density of states): 41 s on 4 vCPUs (AMD EPYC)."]}}